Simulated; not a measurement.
{"formula": "CdMoTeO6", "space_group": "P-42_1m", "property": "point defect", "of": {"defect": "Te on Mo's site"}, "method": {"name": "HSE06 supercell at one k-point, with the atoms held where r²SCAN+rVV10 left them after a search in PBEsol, and corrected for its size", "program": "VASP 6.6.1, with our DFT code for the band gap and the permittivities, and pydefect 0.10.1 for the correction"}, "notes": ["Charges from +2 to −2 were calculated, in a supercell of 72 atoms whose images lie 10.5 Å apart. There, at one mean-value k-point, away from Γ, VASP relaxed 19 defect structures with PBEsol, and then, with r²SCAN+rVV10, the best at each charge that the defect held. A relaxation stops, often at its first step in the second functional, once it is predicted to gain under 4 meV more in the first or 8 meV in the second, and that gain is counted. One that runs out of steps may have up to 50 meV left. The size correction (after Kumagai and Oba) uses a static permittivity of 8 to 31 by axis.", "An electron that might trap itself beside it wasn't sought. This Te has no valence electron left to give once the defect's charge is 0, so at +2 the further holes are on the host's atoms. Only the nearest neighbours are listed, so longer bonds may be left out.", "The remaining notes are on the crystal's structure and ground state.", "In a wide-gap oxide of Ti, V, Nb, Ta, Mo or W, the gap in r²SCAN+rVV10 is typically 0 to 15% below the measured edge of absorption, by our tests."], "caution": "Some of these results are doubtful; see the notes after them.", "values": {"host_band_gap_eV": 4.32, "stable_charges": [2, 0, -2], "transition_levels": [{"charges": "+2/0", "above_valence_band_eV": 1.15, "below_conduction_band_eV": 3.18}, {"charges": "0/-2", "above_valence_band_eV": 2.73, "below_conduction_band_eV": 1.6}]}, "structure": {"cell": {"a": 5.261, "c": 8.991}, "sites": [["Cd", "2a", 0, 0, 0], ["Mo", "2c", 0, 0.5, 0.3155], ["Te", "2c", 0, 0.5, 0.7383], ["O", "4e", 0.1821, 0.6821, 0.4321], ["O", "4e", 0.2823, 0.7823, 0.7869], ["O", "4e", 0.306, 0.806, 0.1258]], "relaxed_in": "r²SCAN+rVV10", "starting_structure": "a measured one from the Crystallography Open Database"}, "ground_state": {"method": "r²SCAN+rVV10", "program": "our DFT code", "energy_above_hull_meV_per_atom": 9, "magnetic_order": "none"}, "notes_on_the_results": {"notes": ["VASP then ran HSE06 on six of the defect's structures and on the perfect cell, with the atoms held. Those are the states that were stable in r²SCAN or might become so, and the hybrid hasn't tested any other charge. The valence-band top is the perfect cell's highest level, moved by r²SCAN's step from its k-point to the true top, and the gap of 4.3 eV is HSE06's by our DFT code. These values leave out spin–orbit coupling, which narrows the ground state's gap by 0.03 eV.", "As the Fermi level rises through the gap, the defect's charge goes from +2 to 0, then −2. (+2/0) lies 1.15 eV above the valence-band top and 3.18 eV below the conduction-band bottom. It takes more than one electron at once (negative U), and there the charge +1 lies 0.59 eV higher. (0/−2) lies 2.73 eV above the valence-band top and 1.60 eV below the conduction-band bottom. It takes more than one electron at once (negative U), and there the charge −1 lies 0.54 eV higher.", "Counting from the valence-band top, the study from r²SCAN+rVV10's energies, in the same gap, has (+2/0) at 1.09 eV; (0/−2) at 2.64 eV.", "At a charge of 0, it has 4 O at 1.80 to 1.86 Å, where Mo had 4 O at 1.71 to 1.86 Å. At a charge of −2, it has 4 O at 1.93 to 2.00 Å, where Mo had 4 O at 1.71 to 1.86 Å, and 4 O atoms have moved 0.9 to 1.0 Å off their sites. At a charge of +2, it has 4 O at 1.79 to 1.92 Å, where Mo had 4 O at 1.71 to 1.86 Å, and lies 0.4 Å off the site, and one O atom has moved 1.2 Å off its site.", "At a charge of +2, HSE06 leaves a force of 1.2 eV/Å, net of any in the perfect cell, on an atom, so that state might gain up to some tenths of an eV by relaxing.", "In the study in r²SCAN, but for the move of the valence-band top to HSE06's, the last hole at a charge of +2 is bound hardly more deeply, if at all, than one that traps itself in the perfect crystal, which gains 0.54 eV with its self-interaction avoided. So it may belong or pass to the host, and that charge may not be stable. In such a compound of Mo, HSE06's gap may be too wide as well as too narrow, and the levels' depths err with it."], "on_the_method": {"known_error": "This sort of defect wasn't checked systematically, but donors' levels deeper than 0.1 eV were 0.3 eV from measured ones on average, and anion vacancies' 0.5 eV."}}, "run_times": {"this_property": ["Our DFT code, r²SCAN single point, 2 runs (18 atoms): 18 s (36 k-points) and 24 s (150 k-points) on 4 vCPUs (AMD EPYC).", "Our DFT code, r²SCAN single point with band energies, 3 runs (18 atoms, 36 k-points): from 20 s (bands at 29 k-points) to 32 s (bands at 45 k-points) on 4 vCPUs (AMD EPYC), summing to 72 s.", "Our DFT code, HSE06 single point with band energies (18 atoms, 32 k-points, bands at 3 k-points): 69 s on 16 vCPUs (AMD EPYC).", "Our DFT code, r²SCAN single point with band energies (18 atoms, 72 k-points, bands at 4 k-points): 15 s on 4 vCPUs (AMD EPYC).", "Our DFT code, r²SCAN DFPT Γ-point phonons, permittivity and Born charges with their ground state (18 atoms, 36 k-points, further k-points of its own for the field's response): 37 s on 16 vCPUs (AMD EPYC).", "pydefect, finite-size charge corrections, 27 runs: 2 to 4 s each on 4 vCPUs, summing to 62 s.", "Its runs, timed or not, include those on the perfect crystal, and the semilocal search for the defect's structures."]}}